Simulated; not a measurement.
{"formula": "LiCa3OsO6", "space_group": "R-3c", "property": "Bader charges", "method": {"name": "r²SCAN, with Bader's analysis of the density", "program": "our DFT code", "known_error": "In our tests on over 100 crystals, our DFT code's and VASP's mean charges of an element differed by 0.01 e in the median, and by about 0.3 e at most, in perchlorates, where our DFT code's match a calculation with all the electrons."}, "notes": ["A Bader charge is not an oxidation state: in a salt it's usually smaller, and in an alloy it also counts how the atoms share the space.", "Our own script averages the atoms' charges, and gives any maximum of the density on a bond between two like atoms of a non-metal or metalloid to those atoms.", "The values leave out spin–orbit coupling.", "The remaining notes are on the crystal's structure and ground state.", "With spin–orbit coupling a gap in r²SCAN is usually too narrow, so it needn't be nearer the real one than the gap without.", "The magnetic orders were compared without spin–orbit coupling, which is strong on Os, and can change which is lowest.", "r²SCAN can choose the wrong magnetic order, or give one to a crystal that really has none."], "caution": "The crystal's structure or ground state is in some doubt; see the notes after the results.", "values": {"mean_charges_e": {"Li": 0.9, "Ca": 1.58, "Os": 2.23, "O": -1.31}, "mean_basin_volumes_Å3": {"Li": 3.3, "Ca": 11.6, "Os": 10.3, "O": 14.1}}, "structure": {"cell": {"a": 9.254, "c": 10.748}, "sites": [["Li", "6a", 0, 0, 0.25], ["Ca", "18e", 0.3542, 0, 0.25], ["Os", "6b", 0, 0, 0], ["O", "36f", 0.0288, 0.1847, 0.3937]], "relaxed_in": "r²SCAN", "starting_structure": "a measured one from the Crystallography Open Database"}, "ground_state": {"method": "r²SCAN", "program": "our DFT code", "energy_above_hull_meV_per_atom": 0, "magnetic_order": "antiferromagnetic"}, "notes_on_the_results": {"notes": ["The remaining notes are on the crystal's structure and ground state.", "Without a U, the gap in r²SCAN of a compound with moments on an open d shell can be several times too narrow."]}, "run_times": {"this_property": ["Our DFT code, r²SCAN single point with Bader charges (22 atoms, 175 k-points, spin-polarised): 22 s on 16 vCPUs (AMD EPYC)."]}}